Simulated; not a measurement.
{"formula": "Yb2IrIn8", "space_group": "P4/mmm", "property": "Bader charges", "method": {"name": "r²SCAN, with Bader's analysis of the density", "program": "our DFT code", "known_error": "In our tests on over 100 crystals, our DFT code's and VASP's mean charges of an element differed by 0.01 e in the median, and by about 0.3 e at most, in perchlorates, where our DFT code's match a calculation with all the electrons."}, "notes": ["Sites are numbered by element in the order of the structure's list, and are given only where an element's atoms differ by 0.05 e or more.", "A Bader charge is not an oxidation state: in a salt it's usually smaller, and in an alloy it also counts how the atoms share the space.", "Our own script averages the atoms' charges, and gives any maximum of the density on a bond between two like atoms of a non-metal or metalloid to those atoms.", "Electrons between the atoms, as in an electride, count as an atom's unless the density has a maximum there.", "The values leave out spin–orbit coupling.", "The remaining notes are on the crystal's structure and ground state.", "r²SCAN binds trivalent Yb too weakly, by about 0.6 eV for each Yb atom beyond its usual error, and divalent YbCl₂ by 0.4, in our tests against measurement. It also puts Yb's filled 4f levels too high, which narrows the gap of a compound of divalent Yb or closes it."], "structure": {"cell": {"a": 4.617, "c": 12.083}, "sites": [["Yb", "2g", 0, 0, 0.3077], ["Ir", "1a", 0, 0, 0], ["In", "2e", 0, 0.5, 0.5], ["In", "2h", 0.5, 0.5, 0.3079], ["In", "4i", 0, 0.5, 0.124]], "relaxed_in": "r²SCAN", "starting_structure": "a calculated one from the Materials Project"}, "values": {"mean_charges_e": {"Yb": 1.26, "Ir": -1.37, "In": -0.14}, "charges_of_unlike_sites_e": {"In1": -0.39, "In2": -0.47, "In3": 0.14}, "mean_basin_volumes_Å3": {"Yb": 17.1, "Ir": 24.7, "In": 24.8}}, "ground_state": {"method": "r²SCAN", "program": "our DFT code", "energy_above_hull_meV_per_atom": 1, "magnetic_order": "none"}, "notes_on_the_results": {"notes": ["The remaining notes are on the crystal's structure and ground state.", "Spin–orbit coupling takes the ground state's density of states at the Fermi level from 0.37 to 0.51 per eV per atom."]}, "run_times": {"this_property": ["Our DFT code, r²SCAN single point with Bader charges (11 atoms, 324 k-points): 46 s on 4 vCPUs (AMD EPYC)."]}}